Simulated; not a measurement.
{"formula": "CuSeS", "space_group": "P2/m", "property": "orbital make-up of the electronic states", "method": {"name": "r²SCAN, with Löwdin's projections of the states", "program": "our DFT code", "known_error": "In our tests on 61 crystals, our DFT code and VASP agreed within 0.05 eV on a centre and 1 point on a share nine times in ten, but another choice of orbitals often changes a share by 10 to 60% of itself, and typically moves a centre by 0.1 eV, or by 0.3 for an early metal's d and 0.7 for a metal's p."}, "notes": ["Our DFT code projects the states on free atoms' orbitals, made orthogonal by Löwdin's method, and our own script averages over energy, so counts and shares are approximate.", "A shell's centre is the mean energy of the middle 80% of its filled states, over all its element's atoms, and its marks are the means around their 10% and 90% points. Its count includes its share of the bonds, so a formally empty shell has one too.", "Energies are from the Fermi level, and states are counted down to −12 eV, or −17 for Se 4p and S 3p. A shell may have gaps between its marks, so its centre is a mean and needn't be a level. Weight in a distant band can pull a mark far out, and the centre too.", "Densities of states are of both spins, and are converged to about 5%, except beside narrow peaks and in dips. Those at the Fermi level are averaged over about 0.1 eV, so beside a steep edge they take in its tail.", "The rest of the states lies in shells that aren't named, such as most elements' outer s, or in no orbital, as between the atoms. Most metals' empty p shells aren't projected on, so their neighbours' counts and shares take in part of that weight.", "These states are calculated without spin–orbit coupling, which would split Se 4p."], "structure": {"cell": {"a": 4.843, "b": 3.679, "c": 6.088, "beta": 90.13}, "sites": [["Cu", "1a", 0, 0, 0], ["Cu", "1h", 0.5, 0.5, 0.5], ["Se", "2m", 0.1879, 0, 0.383], ["S", "2n", 0.3289, 0.5, 0.9013]], "relaxed_in": "r²SCAN", "starting_structure": "a calculated one from the Open Quantum Materials Database"}, "values": {"filled_shells": {"Cu 3d": {"electrons_per_atom": 9.6, "centre_eV": -2.76, "lower_mark_eV": -4.2, "upper_mark_eV": -1.4}, "Se 4p": {"electrons_per_atom": 4.4, "centre_eV": -4.12, "lower_mark_eV": -7.1, "upper_mark_eV": -1.0}, "S 3p": {"electrons_per_atom": 4.4, "centre_eV": -4.21, "lower_mark_eV": -7.7, "upper_mark_eV": -0.9}}, "states_at_the_fermi_level_per_eV_per_atom": 0.45, "mean_states_per_eV_per_atom_in_ranges_from_the_fermi_level": {"−1.5 to 0 eV": 0.61, "−0.3 to 0 eV": 0.5, "0 to 0.3 eV": 0.43, "0 to 1.5 eV": 0.23}, "shares_at_the_fermi_level_percent": {"S 3p": 35, "Se 4p": 32, "Cu 3d": 28, "the rest": 5}, "states_at_the_fermi_level_per_eV_per_atom_of_its_element": {"Cu 3d": 0.38, "Se 4p": 0.43, "S 3p": 0.47}}, "ground_state": {"method": "r²SCAN", "program": "our DFT code", "energy_above_hull_meV_per_atom": 56, "magnetic_order": "none"}, "notes_on_the_results": {"notes": ["Within 1.5 eV of the Fermi level the density of states, per eV and atom and averaged over about 0.1 eV, is highest (0.86) at −1.40 eV. It stays above half of that from −1.68 to +0.18 eV, which reaches beyond those 1.5 eV. Within 1.5 eV of the Fermi level it is lowest (0.007) at +1.30 eV."]}, "run_times": {"this_property": ["Our DFT code, r²SCAN single point with density of states (6 atoms, 480 k-points, 2,772-point k-mesh for the density of states): 28 s on 16 vCPUs (Intel Xeon)."]}}